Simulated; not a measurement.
{"series": "Ions by the loss of Cl from RuOₙCl2, in the gas", "what_changes": "the number of O ligands, n", "about": "These values are gathered from the members' own records, and the series may have further members that aren't given here. A pair of members is compared in the methods that have both. The methods disagree on it if two put it in opposite orders, each by more than any stated margin, and it's otherwise too close to tell if one is within that margin. Signs are counted likewise. A percentage is null where the mean size is within the margin. Agreement between methods doesn't show that they're right.", "quantities": [{"quantity": "the threshold at 0 K of dissociative attachment, with the electron on what is lost, in eV", "methods_and_checks": ["A threshold is the least energy that an electron has to bring for the parts at rest, with no barrier or resonance calculated, and a negative one means that the step gives out energy. Single points in PySCF, in a triple-zeta basis with diffuse functions (quadruple zeta for CCSD(T)), on ωB97X-D3(BJ) structures, with a shared spin–orbit shift and, unless the value is vertical, zero-point energy. A member may never have been made. Each ion has the lowest form that any start reached. Other isomers weren't searched for, and may lie lower. Thresholds of attachment aren't checked against measurements."], "members": [{"member": "e⁻ + RuCl2 → RuCl + Cl⁻", "ωB97M-V": 0.23, "PBE0-D3(BJ)": 0.48, "r²SCAN-D4": 0.65, "B2GP-PLYP-D3(BJ)": 0.41, "CCSD(T)": 0.53}, {"member": "e⁻ + RuOCl2 → RuOCl + Cl⁻", "note": "The methods disagree on the spin of RuOCl2: the triplet is lower in r²SCAN-D4, by up to 0.03 eV. The relaxed RuOCl2 is taken as the singlet in every method. The methods disagree on the spin of RuOCl: the doublet is lower in ωB97M-V, by up to 0.06 eV. The relaxed RuOCl is taken as the quartet in every method. Its own record has more doubts.", "PBE0-D3(BJ)": -0.06, "r²SCAN-D4": 0.06, "B2GP-PLYP-D3(BJ)": 0.24}, {"member": "e⁻ + RuO2Cl2 → RuO2Cl + Cl⁻", "ωB97M-V": -1.33, "PBE0-D3(BJ)": -1.16, "r²SCAN-D4": -1.03, "B2GP-PLYP-D3(BJ)": -1.02, "CCSD(T)": -1.22}]}, {"quantity": "the threshold at 0 K of dissociative ionisation, in eV", "methods_and_checks": ["A threshold is the least energy that an electron has to bring for the parts at rest, with no barrier or resonance calculated, and a negative one means that the step gives out energy. Single points in PySCF, in a triple-zeta basis with diffuse functions (quadruple zeta for CCSD(T)), on ωB97X-D3(BJ) structures, with a shared spin–orbit shift and, unless the value is vertical, zero-point energy. A member may never have been made. Each ion has the lowest form that any start reached. Other isomers weren't searched for, and may lie lower. The check that follows covers only the members that are marked as within it. On 16 measured thresholds of dissociative ionisation (of halomethanes, three hydrides and three carbonyls), ωB97M-V is off by a mean of 0.25 eV (2.1%), which passes the limit of 3% that was set beforehand, as do its trends."], "members": [{"member": "e⁻ + RuCl2 → RuCl⁺ + Cl + 2 e⁻", "ωB97M-V": 12.11, "PBE0-D3(BJ)": 12.15, "r²SCAN-D4": 12.27, "B2GP-PLYP-D3(BJ)": 12.09, "CCSD(T)": 12.17}, {"member": "e⁻ + RuOCl2 → RuOCl⁺ + Cl + 2 e⁻", "note": "The methods disagree on the spin of RuOCl2: the triplet is lower in r²SCAN-D4, by up to 0.03 eV. The relaxed RuOCl2 is taken as the singlet in every method. In the reference determinant of CCSD(T), RuOCl2 is a mixture of spins (⟨S²⟩ is 0.45, against 0.00 for a pure singlet), which makes CCSD(T) less sure.", "ωB97M-V": 12.51, "PBE0-D3(BJ)": 12.68, "r²SCAN-D4": 12.97, "B2GP-PLYP-D3(BJ)": 12.55, "CCSD(T)": 12.54}], "agreement": {"margin": 0.05, "all methods": {"on_each_member's_sign": {"agree": 2, "disagree": 0}, "on_each_pair's_order": {"agree": 1, "disagree": 0}}, "PBE0-D3(BJ) against ωB97M-V": {"on_each_member's_sign": {"agree": 2, "disagree": 0}, "on_each_pair's_order": {"agree": 1, "disagree": 0}, "mean_difference": 0.105, "mean_absolute_difference_as_percent_of_the_mean_size": 0.9, "mean_absolute_difference_in_changes_between_members_as_percent_of_their_mean_size": 32.5}, "r²SCAN-D4 against ωB97M-V": {"on_each_member's_sign": {"agree": 2, "disagree": 0}, "on_each_pair's_order": {"agree": 1, "disagree": 0}, "mean_difference": 0.31, "mean_absolute_difference_as_percent_of_the_mean_size": 2.5, "mean_absolute_difference_in_changes_between_members_as_percent_of_their_mean_size": 75.0}, "B2GP-PLYP-D3(BJ) against ωB97M-V": {"on_each_member's_sign": {"agree": 2, "disagree": 0}, "on_each_pair's_order": {"agree": 1, "disagree": 0}, "mean_difference": 0.01, "mean_absolute_difference_as_percent_of_the_mean_size": 0.2, "mean_absolute_difference_in_changes_between_members_as_percent_of_their_mean_size": 15.0}, "CCSD(T) against ωB97M-V": {"on_each_member's_sign": {"agree": 2, "disagree": 0}, "on_each_pair's_order": {"agree": 1, "disagree": 0}, "mean_difference": 0.045, "mean_absolute_difference_as_percent_of_the_mean_size": 0.4, "mean_absolute_difference_in_changes_between_members_as_percent_of_their_mean_size": 7.5}}}, {"quantity": "the threshold at 0 K of dissociative attachment, with the electron on what remains, in eV", "methods_and_checks": ["A threshold is the least energy that an electron has to bring for the parts at rest, with no barrier or resonance calculated, and a negative one means that the step gives out energy. Single points in PySCF, in a triple-zeta basis with diffuse functions (quadruple zeta for CCSD(T)), on ωB97X-D3(BJ) structures, with a shared spin–orbit shift and, unless the value is vertical, zero-point energy. A member may never have been made. Each ion has the lowest form that any start reached. Other isomers weren't searched for, and may lie lower. Thresholds of attachment aren't checked against measurements."], "members": [{"member": "e⁻ + RuCl2 → RuCl⁻ + Cl", "ωB97M-V": 2.57, "PBE0-D3(BJ)": 2.67, "r²SCAN-D4": 2.71, "B2GP-PLYP-D3(BJ)": 2.52, "CCSD(T)": 2.48}, {"member": "e⁻ + RuOCl2 → RuOCl⁻ + Cl", "note": "The methods disagree on the spin of RuOCl2: the triplet is lower in r²SCAN-D4, by up to 0.03 eV. The relaxed RuOCl2 is taken as the singlet in every method. CCSD(T) is unsure, since its triples move it by 0.66 eV for this value. Its own record has more doubts.", "ωB97M-V": 0.97, "PBE0-D3(BJ)": 1.02, "r²SCAN-D4": 1.29, "B2GP-PLYP-D3(BJ)": 1.37, "CCSD(T)": 1.11}], "agreement": {"margin": 0.05, "all methods": {"on_each_member's_sign": {"agree": 2, "disagree": 0}, "on_each_pair's_order": {"agree": 1, "disagree": 0}}, "PBE0-D3(BJ) against ωB97M-V": {"on_each_member's_sign": {"agree": 2, "disagree": 0}, "on_each_pair's_order": {"agree": 1, "disagree": 0}, "mean_difference": 0.075, "mean_absolute_difference_as_percent_of_the_mean_size": 4.2, "mean_absolute_difference_in_changes_between_members_as_percent_of_their_mean_size": 3.1}, "r²SCAN-D4 against ωB97M-V": {"on_each_member's_sign": {"agree": 2, "disagree": 0}, "on_each_pair's_order": {"agree": 1, "disagree": 0}, "mean_difference": 0.23, "mean_absolute_difference_as_percent_of_the_mean_size": 13.0, "mean_absolute_difference_in_changes_between_members_as_percent_of_their_mean_size": 11.2}, "B2GP-PLYP-D3(BJ) against ωB97M-V": {"on_each_member's_sign": {"agree": 2, "disagree": 0}, "on_each_pair's_order": {"agree": 1, "disagree": 0}, "mean_difference": 0.175, "mean_absolute_difference_as_percent_of_the_mean_size": 12.7, "mean_absolute_difference_in_changes_between_members_as_percent_of_their_mean_size": 28.1}, "CCSD(T) against ωB97M-V": {"on_each_member's_sign": {"agree": 2, "disagree": 0}, "on_each_pair's_order": {"agree": 1, "disagree": 0}, "mean_difference": 0.025, "mean_absolute_difference_as_percent_of_the_mean_size": 6.5, "mean_absolute_difference_in_changes_between_members_as_percent_of_their_mean_size": 14.4}}}]}